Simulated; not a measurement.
{"formula": "PdP2", "space_group": "C2/c", "property": "point defect", "of": {"defect": "interstitial H"}, "method": {"name": "HSE06 supercell at one k-point, with the atoms held where r²SCAN left them after a search in PBEsol, and corrected for its size", "program": "VASP 6.6.1, with our DFT code for the band gap and the permittivities, our DFT code for the step to the valence-band top, and pydefect 0.10.1 for the correction", "known_error": "This sort of defect wasn't checked systematically, but donors' levels deeper than 0.1 eV were 0.3 eV from measured ones on average, and anion vacancies' 0.5 eV. Any check of this hybrid's levels against measurement, here or in the notes, used r²SCAN's step from the supercell's highest filled level to the valence-band top. None was repeated with the hybrid's own step, which is used here. That step is calculated in our DFT code, and is taken to be the same in VASP."}, "notes": ["Charges from +1 to −1 were calculated, in a supercell of 54 atoms whose images lie 10.0 Å apart. There, at one mean-value k-point, away from Γ, VASP relaxed twelve defect structures with PBEsol, and then, with r²SCAN, the best at each charge that the defect held. A relaxation stops, often at its first step in the second functional, once it is predicted to gain under 4 meV more in the first or 8 meV in the second, and that gain is counted. One that runs out of steps may have up to 50 meV left. The size correction (after Kumagai and Oba) uses a static permittivity of 18 to 21 by axis.", "This method has missed carriers that trap themselves on low-spin Co in its oxides, so it may miss one on Pd here, and a level near a band edge may in truth be deeper.", "Only the nearest neighbours are listed, so longer bonds may be left out."], "caution": "Some of these results are doubtful; see the notes after them.", "values": {"host_band_gap_eV": 1.0, "stable_charges": [1, 0], "further_charges_may_be_stable": true, "transition_levels": [{"charges": "+1/0", "above_valence_band_eV": null, "below_conduction_band_eV": null}]}, "structure": {"cell": {"a": 6.894, "b": 5.864, "c": 5.887, "beta": 121.67}, "sites": [["Pd", "4c", 0.25, 0.25, 0], ["P", "8f", 0.1862, 0.1241, 0.334]], "relaxed_in": "r²SCAN", "starting_structure": "a calculated one from the Materials Project"}, "ground_state": {"method": "r²SCAN", "program": "our DFT code", "energy_above_hull_meV_per_atom": 0, "magnetic_order": "none"}, "notes_on_the_results": {"notes": ["VASP then ran HSE06 on three of the defect's structures and on the perfect cell, with the atoms held. Those are the states that were stable in r²SCAN or might become so, and the hybrid hasn't tested any other charge. The valence-band top is the perfect cell's highest level, moved by HSE06's own step from its k-point to the true top, and the gap of 1.0 eV is HSE06's by our DFT code. The step from the perfect cell's highest filled level to the valence-band top is 0.29 eV, by two HSE06 runs in our DFT code on r²SCAN's structures: the perfect supercell at its one k-point, and the crystal's own cell on a k-mesh. Having only one k-point shifts that level, usually downwards through the exact exchange, and counting the step from it cancels that error.", "A carrier is widely spread in the hybrid. In so small a cell its exchange with itself and the size correction then make its level too deep, so that isn't settled.", "A charge of −1 isn't counted, since its last carriers are probably the band's own, which only so small a cell holds near the defect.", "As the Fermi level rises through the gap, the defect's charge seems to go from +1 to 0, then −1. (+1/0) isn't settled, and came out 0.71 eV above the valence-band top and 0.29 eV below the conduction-band bottom. (0/−1) isn't settled, and came out 1.00 eV above the valence-band top and 0.00 eV below the conduction-band bottom.", "Counting from the valence-band top, the study from r²SCAN's energies, in the same gap, has (+1/0) at 0.86 eV.", "At a charge of +1, it has 2 Pd at 1.67 Å. At a charge of 0, with one unpaired electron and 47% of the atoms' spin on two Pd and one H, it has 2 Pd at 1.71 Å. At a charge of −1, it has 2 Pd at 1.71 Å.", "At a charge of 0 and −1 a carrier has a wide orbital, which in so small a cell gains up to 0.14 eV too much by exchange with itself, so it may be bound that much less.", "The remaining notes are on the crystal's structure and ground state.", "At its size, the gap in r²SCAN is typically 20 to 40% too narrow, by our tests, and can be under half the real one."]}, "run_times": {"this_property": ["Our DFT code, r²SCAN single point (6 atoms, 100 k-points): 6 s on 4 vCPUs (AMD EPYC).", "Our DFT code, HSE06 single point with band energies (6 atoms, 150 k-points, bands at 10 k-points): 81 s on 16 vCPUs (AMD EPYC).", "Our DFT code, r²SCAN single point with band energies (6 atoms, 175 k-points, bands at 4 k-points): 6 s on 4 vCPUs (AMD EPYC).", "Our DFT code, r²SCAN DFPT Γ-point phonons, permittivity and Born charges with their ground state (6 atoms, 216 k-points, 405-point k-mesh for the density and further k-points of its own for the field's response): 43 s on 16 vCPUs (AMD EPYC).", "pydefect, finite-size charge corrections, 14 runs: 2 to 3 s each on 4 vCPUs, summing to 30 s.", "Our DFT code, HSE06 single point of the perfect supercell for the step to the valence-band top (54 atoms, 1 k-point): 14 s on 16 vCPUs (Intel Xeon).", "Our DFT code, HSE06 single point with band edges for the step to the valence-band top (6 atoms, 180 k-points): 12 s on 16 vCPUs (Intel Xeon).", "Its runs, timed or not, include those on the perfect crystal, and the semilocal search for the defect's structures."]}}